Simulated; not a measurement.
{"formula": "Mg2Pt3Zn", "space_group": "Cmmm", "property": "relaxed structure and formation energy", "method": {"name": "r²SCAN", "program": "our DFT code", "known_error": "On alloys and other crystals with few anions or none in our tests, it missed measured formation enthalpies by 0.05 eV per atom and volumes by 1.5% on average. Its competing phases and elements may have used any of our builds. Put on one zero, their energies agreed within 0.13 meV per atom in nine of ten, but about one magnetic run in fifty ended in another state."}, "notes": ["A learned potential took the relaxation's first steps, and DFT finished it. No distortion of lower symmetry was looked for, except any that an order of spins or orbitals brings, so the crystal may be unstable against one.", "The values with spin–orbit coupling rest on a further run, with no atom moved. All the others leave it out. In our tests on six compounds, our DFT code and VASP differed by 0.01 eV per atom on average in the coupling's effect on the formation energy.", "The hull is built from a list of measured and predicted phases of these elements, in the same method. Most of those were relaxed by a learned potential and then loosely by DFT, which in a few left the potential's cell as it was.", "In our tests the cohesive energies of 22 transition metals missed by 0.4 eV per atom on average, and a compound carries its elements' errors in proportion.", "The states at the Fermi level are averaged over about 0.1 eV.", "A label such as Mg1 counts that element's sites, in the structure's order.", "The formation energy is relative to hcp Mg, fcc Pt and hcp Zn.", "Our list of phases has no other structure of this formula, so none was compared."], "values": {"formation_energy_eV_per_atom": -0.823, "energy_above_hull_meV_per_atom": 2, "cohesive_energy_eV_per_atom": 4.48, "band_gap_eV": 0.0, "states_at_fermi_level_per_eV_per_atom": 0.21, "unenhanced_sommerfeld_coefficient_mJ_per_K2_per_mol_of_atoms": 0.49, "density_g_per_cm3": 12.92, "volume_Å3_per_atom": 14.98, "magnetic_order": "none", "formation_energy_with_spin_orbit_eV_per_atom": -0.786, "band_gap_with_spin_orbit_eV": 0.0, "states_at_fermi_level_with_spin_orbit_per_eV_per_atom": 0.21, "dimensions_of_bonding": 3, "is_polar": false, "nearest_neighbours_Å": {"Pt–Zn": 2.66, "Mg–Pt": 2.68}, "neighbours": {"Mg1": "8 Pt (4 at 2.73 and 4 at 2.77 Å) and 4 Mg at 2.93 Å [cuboctahedron]", "Mg2": "8 Pt at 2.68 Å and 4 Zn at 2.92 Å [cuboctahedron]", "Mg3": "8 Pt (4 at 2.73 and 4 at 2.75 Å) and 4 Mg (2 at 2.93 and 2 at 2.94 Å) [cuboctahedron]", "Pt1": "2 Zn at 2.67 Å, 6 Mg (2 at 2.68 and 4 at 2.73 Å) and 4 Pt at 2.95 Å [cuboctahedron]", "Pt2": "3 Zn (1 at 2.66 and 2 at 2.67 Å), 5 Mg at 2.68 to 2.77 Å and 4 Pt (2 at 2.90 and 2 at 2.95 Å)", "Zn": "8 Pt (2 at 2.66 and 6 at 2.67 Å), 2 Mg at 2.92 Å and 2 Zn at 2.95 Å [cuboctahedron]"}, "lowest_mixture_of_other_formulas": [{"formula": "Mg3Pt4Zn", "space_group": "I4/mmm", "share_of_atoms": 0.667, "formation_energy_eV_per_atom": -0.847, "structure_is_from": "Alexandria"}, {"formula": "MgPt2Zn", "space_group": "I4/mmm", "share_of_atoms": 0.333, "formation_energy_eV_per_atom": -0.78, "structure_is_from": "OQMD"}], "energy_above_that_mixture_meV_per_atom": 2}, "structure": {"cell": {"a": 4.149, "b": 12.446, "c": 6.962}, "sites": [["Mg", "2a", 0, 0, 0], ["Mg", "2d", 0, 0, 0.5], ["Mg", "4i", 0, 0.3334, 0], ["Pt", "4l", 0, 0.5, 0.2553], ["Pt", "8n", 0, 0.1684, 0.2593], ["Zn", "4j", 0, 0.3343, 0.5]], "relaxed_in": "r²SCAN", "before_relaxation": {"source": "a calculated one from the Alexandria database", "space_group": "Cmmm", "cell": {"a": 4.154, "b": 12.476, "c": 7.137}, "sites": [["Mg", "2a", 0, 0, 0], ["Mg", "2d", 0, 0, 0.5], ["Mg", "4i", 0, 0.3335, 0], ["Pt", "4l", 0, 0.5, 0.2548], ["Pt", "8n", 0, 0.1682, 0.2577], ["Zn", "4j", 0, 0.334, 0.5]]}}, "notes_on_the_results": {"notes": ["The relaxed crystal is itself among the listed phases, one from Alexandria.", "No lower state came from starting with parallel spins."]}, "run_times": {"relaxation_and_ground_state": ["The learned potential PET-MAD, first guess at the structure, which DFT may not use (12 atoms): 10 s on 4 vCPUs (Intel Xeon).", "Our DFT code, r²SCAN single point, 5 runs (12 atoms): from 12 s (192 k-points, light settings) to 29 s (480 k-points) on 4 vCPUs (AMD EPYC), summing to 1.7 min.", "Our DFT code, r²SCAN relaxation, 2 runs (12 atoms): 14 s (216 k-points, 6 steps) and 18 s (480 k-points, 5 steps) on 16 vCPUs (AMD EPYC).", "Our DFT code, r²SCAN single point with band energies (12 atoms, 240 k-points, bands at 208 k-points): 17 s on 16 vCPUs (AMD EPYC).", "Our DFT code, r²SCAN single point with density of states (12 atoms, 144 k-points, 1,152-point k-mesh for the density of states): 11 s on 16 vCPUs (AMD EPYC).", "Our DFT code, r²SCAN+SOC single point with density of states (12 atoms, 144 k-points, 1,152-point k-mesh for the density of states): 47 s on 16 vCPUs (Intel Xeon).", "Together these used 36 vCPU-minutes."]}}